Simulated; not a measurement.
{"property": "binding energies and charge levels of a defect pair", "host": "diamond", "formula": "C", "space_group": "Fd-3m", "defect": "Sn on a site of C next to Sn on a site of C", "symbol": "Sn_C–Sn_C", "method": "The defects' values and the gaps are calculated by DFT, and not measured. The main ones are the hybrid HSE06's, with r²SCAN's beside them where those were obtained. The program is the DFT code, a plane-wave PAW code, at 420 eV, with one mean-value k-point in each supercell. In every functional the cell is held at r²SCAN's lattice, and the host's sites and the distances between them are r²SCAN's. At each charge r²SCAN relaxed many starts in the small cell (sites, bonds made or broken, spins and random moves), and the best of those in the main cell. HSE06 then relaxed the best few at the charges that might be stable, with further starts where a carrier might settle on one atom. In the main cell the lowest states' energies add r²SCAN's change from that k-point to a 2×2×2 mesh. Charged cells have Kumagai and Oba's correction (Phys. Rev. B 89, 195205), by our own code, with the static permittivity. Band edges are the perfect crystal's in the same functional, a hybrid's from a coarse mesh plus r²SCAN's change to a fine one, and they aren't shifted to the measured gap. As a check of the size, r²SCAN's lowest structures were relaxed again in the large cell. There is no spin–orbit coupling, dispersion term or vibrational energy. Each run's spin is collinear and fixed. Open shells with no net spin were tried only on dangling bonds in a covalent crystal, or where some moments had turned over by themselves. Holes on separate anions were mostly tried only with parallel spins, so their net spin is undecided.", "known_error": "Against 60 measured levels of pairs, most of them in Si and none a deep one in an oxide, this method's HSE06 missed by 0.09 eV on average and by at most 0.42, so close levels or spins may be in the wrong order, and 14 of the 60 came out metastable or at or beyond a band's edge. Against 18 measured binding energies HSE06 missed by 0.21 eV on average and by at most 0.74, nearly always binding too strongly. Other functionals' values weren't checked against measurements. Levels in wide-gap oxides and nitrides are probably less sure, since they move with the share of exact exchange. The large cell moved about 95% of r²SCAN's levels and bindings by 0.09 eV or less, though it tends to move a layered host's further. Searching 61 defects again, with three times the random moves, found a lower state in HSE06 for 5 of them, by 0.2 to 0.5 eV, and at 7 of 183 stable charges.", "definitions": "The two parts are nearest neighbours of their kinds of site, and an interstitial lies beside its partner or on an atom beside it. A binding energy is the separate parts' energy less the pair's, so it's positive where they attract. At a fixed charge the parts share it in the cheapest way that their counted states allow, which may leave a hole (h⁺) or an electron (e⁻) to the crystal. At a given Fermi level each has its own stable charge, and electrons come and go at that level. A neutral defect is the lowest of its neutral state and its charged ones with their carriers given to the crystal, at the band's edge or self-trapped. Each charge has the lowest sites, shape and spin that were found for it, so a level may join states on unlike sites. Levels are thermodynamic. Stable charges, structures and unlabelled values are HSE06's. A level at or just beyond an edge is of a localised state, and may lie inside the real gap, above all where HSE06's is too narrow. Another functional's values are for the same charges, from its own valence band, and may lie outside its own gap. They're left out where no such state was obtained in it, or its lowest isn't counted. A state isn't counted if a carrier has over 30% of its weight spread on the far half of the atoms, so shallow, hydrogen-like levels are missing, and such a donor or acceptor shows as charged across the gap. Nor is one in which the host breaks down at an extreme charge, by joining its anions with more holes than the parts bring or by further atoms leaving their sites, though most that have a milder charge's shape do count, as do most pairs with v_O at +2. Such states weren't searched in full. A state's energy is its cell's less the perfect cell's, with its electrons exchanged at the valence band's top and no reservoir for its atoms. Its nearest atoms are in Å from its middle. An atom's moment is the spin in its share of the cell, which can be a neighbour's dangling bond's. A small v is a vacancy.", "notes_with_values_in_HSE06_unless_they_name_another_method": ["Some of these results are doubtful; see the notes after them."], "band_gap_eV": {"HSE06": 5.3, "r2SCAN": 4.36}, "binding_energies": {"at_fixed_charge": [{"reaction": "Sn_C(0) + Sn_C(0) + 2 h⁺ → Sn_C–Sn_C(+2)", "binding_eV": {"HSE06": -1.38}}, {"reaction": "Sn_C(0) + Sn_C(0) + h⁺ → Sn_C–Sn_C(+1)", "binding_eV": {"HSE06": -2.45}}, {"reaction": "Sn_C(0) + Sn_C(0) → Sn_C–Sn_C(0)", "binding_eV": {"HSE06": -4.51, "r2SCAN": -4.56, "r2SCAN_in_the_large_cell": -4.39}}, {"reaction": "Sn_C(0) + Sn_C(0) + 2 e⁻ → Sn_C–Sn_C(-2)", "binding_eV": {"HSE06": -3.04}}], "by_fermi_level_in_HSE06": [{"fermi_level": "the valence band's top", "reaction": "Sn_C(0) + Sn_C(0) → Sn_C–Sn_C(+2) + 2 e⁻", "binding_eV": {"HSE06": -1.38}}, {"fermi_level": "mid-gap", "reaction": "Sn_C(0) + Sn_C(0) → Sn_C–Sn_C(0)", "binding_eV": {"HSE06": -4.51}}, {"fermi_level": "the conduction band's bottom", "reaction": "Sn_C(0) + Sn_C(0) + 2 e⁻ → Sn_C–Sn_C(-2)", "binding_eV": {"HSE06": -3.04}}], "between_neutral_defects_in_HSE06": {"binding_eV": {"HSE06": -4.51}, "with_their_carriers_in_the_crystal": []}, "further_apart_in_r2SCAN": {"charge": 0, "about": "Some pairings beyond nearest neighbours, on the nearest pair's kinds of site, each relaxed once at its spin, with no search. A negative energy means that it's bound more strongly.", "pairings": [{"sites_apart_Å": 2.52, "energy_above_the_nearest_pair_eV": {"r2SCAN": -4.61}}, {"sites_apart_Å": 2.95, "energy_above_the_nearest_pair_eV": {"r2SCAN": -5.16}}, {"sites_apart_Å": 3.56, "energy_above_the_nearest_pair_eV": {"r2SCAN": -4.55}}]}}, "stable_charges_in_HSE06": [2, 1, 0, -2], "charge_transition_levels": [{"transition": "(+2/+1)", "above_valence_band_eV": {"HSE06": 1.07, "r2SCAN": 0.67, "r2SCAN_in_the_large_cell": 0.65}, "below_conduction_band_in_HSE06_eV": 4.24}, {"transition": "(+1/0)", "above_valence_band_eV": {"HSE06": 2.06, "r2SCAN": 1.69, "r2SCAN_in_the_large_cell": 1.67}, "below_conduction_band_in_HSE06_eV": 3.25}, {"transition": "(0/-2)", "above_valence_band_eV": {"HSE06": 4.57, "r2SCAN": 3.86, "r2SCAN_in_the_large_cell": 3.83}, "below_conduction_band_in_HSE06_eV": 0.74}], "levels_of_metastable_charges_between": [{"transition": "(0/-1)", "above_valence_band_eV": {"HSE06": 4.94, "r2SCAN": 4.0}, "below_conduction_band_in_HSE06_eV": 0.37}, {"transition": "(-1/-2)", "above_valence_band_eV": {"HSE06": 4.2, "r2SCAN": 3.71}, "below_conduction_band_in_HSE06_eV": 1.1}], "parts_alone": {"Sn_C": {"stable_charges_in_HSE06": [0], "charge_transition_levels": []}}, "states": [{"method": "HSE06, with r²SCAN's change to the finer mesh in its energy", "charge": 2, "stable_for_fermi_levels_eV": [0.0, 1.07], "net_spin_μB": 0, "structure": "One Sn lies 0.42 Å from a 4-fold site of C, with 6 C at 1.86 to 2.29 Å and 1 Sn at 2.37 Å. One Sn lies 0.41 Å from a 4-fold site of C, with 6 C at 1.86 to 2.29 Å and 1 Sn at 2.37 Å. Those two atoms are 2.37 Å apart.", "energy_eV": {"HSE06": -11526.518}, "of_which_Kumagai_Oba_correction_eV": 2.102, "nearest_atoms": ["Sn 0.69 0.68 -0.68", "Sn -0.69 -0.68 0.68", "C -1.52 0.75 1.52", "C -1.52 -1.52 -0.75", "C 1.52 1.52 0.75", "C 1.52 -0.75 -1.52", "C 0.75 -1.52 1.52", "C -0.75 1.52 -1.52"]}, {"method": "HSE06, with r²SCAN's change to the finer mesh in its energy", "charge": 1, "stable_for_fermi_levels_eV": [1.07, 2.06], "net_spin_μB": 1, "structure": "One Sn lies 0.37 Å from a 4-fold site of C, with 6 C at 1.86 to 2.34 Å and 1 Sn at 2.29 Å. One Sn lies 0.37 Å from a 4-fold site of C, with 6 C at 1.86 to 2.34 Å and 1 Sn at 2.29 Å. Those two atoms are 2.29 Å apart. Its largest moments, in μB, are 0.21 on Sn and 0.21 on Sn.", "energy_eV": {"HSE06": -11525.453}, "of_which_Kumagai_Oba_correction_eV": 0.754, "nearest_atoms": ["Sn 0.66 -0.66 0.66", "Sn -0.66 0.66 -0.66", "C 0.72 1.54 -1.54", "C -1.55 1.55 0.72", "C 1.55 -1.54 -0.72", "C -0.72 -1.54 1.54", "C -1.54 -0.72 -1.54", "C 1.54 0.72 1.54"]}, {"method": "HSE06, with r²SCAN's change to the finer mesh in its energy", "charge": 0, "stable_for_fermi_levels_eV": [2.06, 4.57], "net_spin_μB": 0, "structure": "One Sn lies 0.34 Å from a 4-fold site of C, with 6 C at 1.87 to 2.38 Å and 1 Sn at 2.22 Å. One Sn lies 0.34 Å from a 4-fold site of C, with 6 C at 1.87 to 2.38 Å and 1 Sn at 2.22 Å. Those two atoms are 2.22 Å apart.", "energy_eV": {"HSE06": -11523.395}, "of_which_Kumagai_Oba_correction_eV": 0, "nearest_atoms": ["Sn -0.64 0.64 0.64", "Sn 0.64 -0.64 -0.64", "C 1.57 0.69 -1.57", "C -0.69 -1.57 -1.57", "C 1.57 -1.57 0.69", "C -1.57 -0.69 1.57", "C 0.69 1.57 1.57", "C -1.57 1.57 -0.69"], "next_state_found": {"method": "HSE06", "higher_by_eV": {"HSE06": 1.82}, "net_spin_μB": 0, "structure": "One Sn lies on a 4-fold site of C, with 5 C at 1.91 to 2.26 Å and 1 Sn at 2.42 Å. One Sn lies 0.98 Å from a 4-fold site of C, with 9 C at 1.89 to 2.38 Å and 1 Sn at 2.42 Å. Those two atoms are 2.42 Å apart. Of the host's other atoms, these have drawn apart: C–C from 1.54 to 2.41 Å and C–C from 1.54 to 2.41 Å. Its largest moments, in μB, are 0.45 on C, -0.45 on C, 0.30 on C and -0.29 on C. With opposed moments it may be a broken-symmetry stand-in, in which case the true spin state and the gaps to other spins may differ."}}, {"method": "HSE06, with r²SCAN's change to the finer mesh in its energy", "charge": -1, "stable_for_fermi_levels_eV": null, "net_spin_μB": 1, "structure": "One Sn lies on a 4-fold site of C, with 5 C at 1.91 to 2.26 Å and 1 Sn at 2.44 Å. One Sn lies between the sites, with 9 C at 1.86 to 2.42 Å and 1 Sn at 2.44 Å. A 4-fold site of C is empty, 1.44 Å from the Sn and 1.03 Å from the Sn. Those two atoms are 2.44 Å apart. Of the host's other atoms, these have drawn apart: C–C from 1.54 to 2.59 Å and C–C from 1.54 to 2.38 Å. Its largest moments, in μB, are 0.42 on C and 0.31 on C.", "energy_eV": {"HSE06": -11518.456}, "of_which_Kumagai_Oba_correction_eV": -0.147}, {"method": "HSE06, with r²SCAN's change to the finer mesh in its energy", "charge": -2, "stable_for_fermi_levels_eV": [4.57, 5.3], "net_spin_μB": 0, "structure": "One Sn lies on a 4-fold site of C, with 5 C at 1.92 to 2.14 Å and 1 Sn at 2.44 Å. One Sn lies between the sites, with 9 C at 1.89 to 2.39 Å and 1 Sn at 2.44 Å. A 4-fold site of C is empty, 1.43 Å from the Sn and 1.05 Å from the Sn. Those two atoms are 2.44 Å apart. Of the host's other atoms, these have drawn apart: C–C from 1.54 to 2.57 Å and C–C from 1.54 to 2.57 Å.", "energy_eV": {"HSE06": -11514.256}, "of_which_Kumagai_Oba_correction_eV": 0.295, "nearest_atoms": ["Sn 0.72 -0.72 0.78", "Sn -0.59 0.59 -0.80", "C -0.78 -1.28 -0.63", "C 1.28 0.78 -0.63", "C -1.16 1.16 1.04", "C 1.90 -1.90 -0.19", "C -0.32 -1.83 2.00", "C 1.83 0.32 2.00", "C -2.16 0.40 -2.00", "C -0.40 2.16 -2.00"]}, {"method": "HSE06, with r²SCAN's change to the finer mesh in its energy", "charge": -3, "stable_for_fermi_levels_eV": null, "net_spin_μB": 1, "structure": "One Sn lies between the sites, with 9 C at 1.92 to 2.25 Å and 1 Sn at 2.59 Å. One Sn lies 0.46 Å from a 4-fold site of C, with 6 C at 1.98 to 2.29 Å and 1 Sn at 2.59 Å. A 4-fold site of C is empty, 1.51 Å from the Sn and 1.09 Å from the Sn. Those two atoms are 2.59 Å apart. Of the host's other atoms, these have drawn apart: C–C from 1.54 to 2.53 Å, C–C from 1.54 to 2.49 Å and C–C from 1.54 to 2.49 Å. Its largest moments, in μB, are 0.33 on C, 0.11 on C and 0.10 on C.", "energy_eV": {"HSE06": -11507.443}, "of_which_Kumagai_Oba_correction_eV": 1.285}], "search": {"charges_tried": [-4, -3, -2, -1, 0, 1, 2, 3, 4], "r2SCAN_relaxations_in_the_small_cell": 402, "r2SCAN_relaxations_in_the_main_cell": 28, "HSE06_relaxations": 9}, "host_crystal": {"lattice": "relaxed in r²SCAN", "primitive_cell_Å": ["0.0000 1.7800 -1.7800", "-1.7800 -1.7800 0.0000", "0.0000 1.7800 1.7800"], "atoms_Å": ["C -1.3350 0.4450 -1.3350", "C -0.4450 1.3350 1.3350"], "static_permittivity_in_r2SCAN_xx_yy_zz": [5.8, 5.8, 5.8], "supercells": {"small": {"atoms": 96, "nearest_image_Å": 8.7}, "main": {"atoms": 216, "nearest_image_Å": 10.7, "matrix": [[-3, 0, 3], [-3, 0, -3], [-3, -6, -3]], "k_point": [0.23, -0.23, -0.25]}, "large": {"atoms": 512, "nearest_image_Å": 14.2}}}, "notes_on_the_results": {"notes_with_values_in_HSE06_unless_they_name_another_method": ["Sn_C–Sn_C(+2) moves, in r²SCAN, by -0.30 eV in the large cell, so its energy isn't converged with the size.", "Sn_C–Sn_C(+1) moves, in r²SCAN, by -0.32 eV in the large cell, so its energy isn't converged with the size.", "Sn_C–Sn_C(0) moves, in r²SCAN, by -0.34 eV in the large cell, so its energy isn't converged with the size.", "Sn_C–Sn_C(-2) moves, in r²SCAN, by -0.40 eV in the large cell, so its energy isn't converged with the size."]}, "run_times": ["search of many r²SCAN relaxations, four at a time, in the small cell, 10 runs (96 atoms): 279 to 711 s each on 16 vCPUs (AMD EPYC).", "r²SCAN relaxation, in the main cell, 32 runs: 29 to 136 s each on 8 vCPUs (AMD EPYC).", "HSE06 band edges, in the primitive cell (2 atoms): 8 s on 32 vCPUs (AMD EPYC).", "r²SCAN band edges, in the primitive cell, 2 runs (2 atoms): 6 to 27 s each on 32 vCPUs (AMD EPYC).", "HSE06 relaxation, in the main cell, 10 runs: 4 to 15 s each on one H100.", "r²SCAN single point, in the main cell on 2×2×2 k-points, 16 runs: 36 to 96 s each on 16 vCPUs (AMD EPYC).", "r²SCAN single point, in the main cell, 6 runs: 24 to 48 s each on 8 vCPUs (AMD EPYC).", "r²SCAN relaxation, in the large cell: 44 s on 32 vCPUs (AMD EPYC).", "r²SCAN relaxation, in the large cell, 4 runs: 5 to 8 s each on one H100."]}